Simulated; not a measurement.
{"formula": "BaSi4O9", "space_group": "P-6c2", "property": "point defect", "of": {"defect": "Cl on O's site", "site": ["O", "12l", 0.1102, 0.4395, 0.107]}, "method": {"name": "r²SCAN supercell at one k-point, searched from several starting structures in PBEsol, relaxed in VASP, given its energies by single points in our DFT code, corrected for its size, and set against HSE06's band edges, with VASP's changes of energy in a larger supercell of 224 atoms", "program": "VASP 6.6.1 for the supercells' structures, with our DFT code for their energies, our DFT code for the band edges and the permittivity, and pydefect 0.10.1 for the correction", "known_error": "Twenty donors' levels were 0.15 eV from measured ones on average, but the seven deeper than 0.1 eV were 0.4 off and the worst 1.4; formation energies were 0.5 eV off for Schottky and Frenkel pairs, nearly all in halides, and a like calculation of neutral oxygen vacancies was 0.8 eV off; those tests had no larger supercell. All those tests but the oxygen vacancies' had VASP's energies for the supercells, and not our DFT code's. The cells weren't relaxed again in our DFT code, which would usually change the energies only slightly. A capture's relaxation and emission peak are more sensitive to that."}, "notes": ["The remaining notes are on the crystal's structure and ground state.", "The gap in r²SCAN is typically 20 to 30% too narrow, by our tests."], "caution": "Some of these results are doubtful; see the notes after them.", "structure": {"cell": {"a": 6.511, "c": 9.376}, "sites": [["Ba", "2a", 0, 0, 0], ["Si", "2c", "1/3", "2/3", 0], ["Si", "6k", 0.4544, 0.0328, 0.25], ["O", "6k", 0.4024, 0.2567, 0.25], ["O", "12l", 0.1102, 0.4395, 0.107]], "relaxed_in": "r²SCAN", "starting_structure": "a calculated one from the Materials Project"}, "values": {"host_band_gap_eV": 6.19, "stable_charges": [1, -1], "transition_levels": [{"charges": "+1/-1", "above_valence_band_eV": 4.5, "below_conduction_band_eV": 1.69}], "formation_energy_with_fermi_level_at_valence_band_top_eV": {"+1": -0.77, "0": 4.17, "-1": 8.23}, "formation_energy_with_fermi_level_in_mid_gap_eV": 2.33, "growth_for_these_energies": {"favours_the_defect": "most", "chemical_potentials_from_elements_at_0_K_eV": {"Cl": -3.06, "O": -4.53}, "in_equilibrium_with": ["the phases into which the crystal would decompose, in its place", "elemental Si", "solid SiO₂ from the Materials Project", "solid BaCl₂ from the Materials Project"]}, "capture_of_a_carrier": {"charge_before": -1, "captures": "hole", "zero_phonon_line_eV": 4.07, "relaxation_energy_eV": 1.92, "mean_phonon_energy_meV": 61, "huang_rhys_factor": 31.3, "classical_barrier_to_nonradiative_capture_eV": 0.6, "emission_peak_if_radiative_eV": 2.15, "emission_width_at_300_K_eV": 0.89}}, "ground_state": {"method": "r²SCAN", "program": "our DFT code", "energy_above_hull_meV_per_atom": 9, "magnetic_order": "none"}, "notes_on_the_results": {"notes": ["Charges from +1 to −1 were calculated, in a supercell of 84 atoms whose images lie 11.3 Å apart. There, at one mean-value k-point, away from Γ, VASP relaxed 20 defect structures with PBEsol, and then, with r²SCAN, the best at each charge that the defect held. A relaxation stops, often at its first step in the second functional, once it is predicted to gain under 4 meV more in the first or 8 meV in the second, and that gain is counted. One that runs out of steps may have up to 50 meV left. The size correction (after Kumagai and Oba) uses a static permittivity of 7.6 to 8.3 by axis. Each of two sites of O had its own search through the charges. The numbers here are for the site O2, on which the defect costs least in r²SCAN, to within 0.05 eV, at a charge of −1.", "Aligned by the mean electrostatic potential, HSE06's valence-band top lies 0.87 eV below r²SCAN's, and its conduction-band bottom 0.32 eV above r²SCAN's, whose gap is 5.00 eV with the supercell's settings. Unless it is said below, a deep level stays put while those edges move, so its depth changes by that edge's shift.", "The formation energies and levels are from single points in our DFT code with r²SCAN, at the same k-point, on the structures that VASP relaxed: the perfect cell's and the defect's at charges of +1, 0 and −1. The elements' energies are our DFT code's too, as the chemical potentials are. The structures, the spins, the orbitals that decide which states count, the changes in the larger supercell and the relaxation that follows a capture are VASP's. So are r²SCAN's own gap and band edges above, and the energy by which the perfect crystal traps a carrier, which therefore compares only roughly with the energies here. Any other structure's energy is VASP's, plus the two codes' difference at the nearest of those charges.", "With r²SCAN, VASP also relaxed the states that are stable or nearly so in a larger supercell, of 224 atoms whose images lie 14.7 Å apart, and corrected them likewise. That changed their energies by −0.15 eV at +1, −0.02 eV at 0 and −0.03 eV at −1. The results include those changes, while the structures, the relaxation that follows a capture and any other state's energy are the first cell's. Counting from the valence-band top, the first cell alone gave (+1/−1) at 4.44 eV. A still larger cell might move the formation energy by up to as much again, either way.", "The level (+1/−1) takes more than one electron at once (negative U), and there the charge 0 lies 0.43 eV higher.", "At a charge of +1, it has 2 Si at 2.05 to 2.62 Å and 1 Ba at 2.97 Å, where O had 2 Si at 1.60 to 1.78 Å and 1 Ba at 2.77 Å, and lies 0.9 Å off the site. At a charge of −1, it has 7 Si at 2.77 to 3.70 Å, 11 O at 2.83 to 2.98 Å and 3 Ba at 3.58 to 3.73 Å, where O had 2 Si at 1.60 to 1.78 Å, 3 O at 2.51 to 2.71 Å and 1 Ba at 2.77 Å, and lies 2.7 Å off the site.", "These energies put the crystal 9 meV per atom above its competing phases of other formulas, which is within the functional's error, so it is taken as level with them, which narrows the chemical potentials' range or fixes them.", "At a charge of −1 the defect can capture a hole from the valence-band top, which frees 4.07 eV. The atoms then move, by 5.0 amu^½ Å in mass-weighted distance, and give 1.92 eV to phonons, so the emission peaks at 2.15 eV. Of that relaxation, 0.45 eV is the correction for the cell's size, mostly for the ions' polarisation beyond it. The motion and its forces are only those within the cell. By the forces that set off that motion, the phonons' mean energy is 61 meV, and so the Huang–Rhys factor is 31. That makes the band 0.81 eV wide at half its height in the cold, and 0.89 eV at 300 K. The two states' parabolas cross 0.60 eV up, which is the classical barrier to capture without light. Any error in HSE06's gap passes into these energies. This capture is at the level (0/−1), 4.07 eV above the valence-band top and 2.12 eV below the conduction-band bottom. That isn't among the levels above, since the state at a charge of 0 misses being stable by 0.43 eV where it comes nearest. In that state, with one unpaired electron and 64% of the atoms' spin on one Si and one Cl, it has 5 Si at 2.42 to 3.15 Å, 4 O at 2.78 to 2.89 Å and 1 Ba at 3.38 Å, where O had 2 Si at 1.60 to 1.78 Å, 3 O at 2.51 to 2.71 Å and 1 Ba at 2.77 Å (of which 1 Si is now 3.52 Å away), and lies 2.2 Å off the site. Stiff modes rule the phonons' mean energy, so the Huang–Rhys factor is a lower bound. The hole is taken from its band's edge, though by this method it first traps itself in this crystal, by 0.69 eV, which would lower the zero-phonon line by as much. In our tests in GaN, this method's emission peaks were 0.15 to 0.9 eV too low.", "The levels on the other site are only for information, and are from r²SCAN's energies in the first supercell, counted from HSE06's valence-band top. On O1 it costs 0.05 eV more in mid-gap, and has (+1/−1) at 4.70 eV.", "Cl₂ and O₂ are taken as no richer than at 1000 K and 1 bar, and all else is at 0 K. With the Fermi level less than 0.77 eV above the valence-band top its energy is below zero, so it would form until it had pushed the Fermi level back.", "At a charge of −1 it has moved so far that it is really an interstitial beside a vacancy. Only the nearest neighbours are listed, so longer bonds may be left out. An element's sites are numbered in the order in which the structure lists them. HSE06 often makes so wide a gap too narrow, by a few tenths of an eV or, in the widest, by over 2 eV, so levels may lie further from one edge or both than is given, and one just inside the true gap may be missed. The edges' error also passes into the formation energies of charged states, and of those with a shallow or localised carrier."]}, "run_times": {"this_property": ["Our DFT code, r²SCAN single point, 5 runs: from 16 s (28 atoms, 48 k-points) to 61 s (84 atoms, 1 k-point, spin-polarised) on 4 vCPUs (Intel Xeon), summing to 3.1 min.", "Our DFT code, HSE06 single point with band energies (28 atoms, 18 k-points, bands at 2 k-points): 70 s on 16 vCPUs (AMD EPYC).", "Our DFT code, r²SCAN single point with band energies (28 atoms, 75 k-points, bands at 4 k-points): 17 s on 4 vCPUs (AMD EPYC).", "Our DFT code, r²SCAN DFPT Γ-point phonons, permittivity and Born charges with their ground state (28 atoms, 48 k-points, further k-points of its own for the field's response): 5 s on one H100 GPU.", "pydefect, finite-size charge corrections, 25 runs: 2 to 4 s each on 4 vCPUs, summing to 53 s.", "Its runs, timed or not, include those on the perfect crystal, and any on an element, but not those behind its hull of competing phases."]}}